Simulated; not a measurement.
{"formula": "SrIn2Bi", "space_group": "P4/mmm", "property": "relaxed structure and formation energy", "method": {"name": "r²SCAN+rVV10", "program": "dft"}, "notes": ["A learned potential took the relaxation's first steps, and DFT finished it. No distortion of lower symmetry was looked for, except any that an order of spins or orbitals brings, so the crystal may be unstable against one.", "The values with spin–orbit coupling rest on a further run, with no atom moved. All the others leave it out.", "The hull is built from a list of measured and predicted phases of these elements, in the same method. Most of those were relaxed by a learned potential and then loosely by DFT, which in a few left the potential's cell as it was.", "Without spin–orbit coupling, which lowers free atoms of Tl, Pb, Bi and Po, the cohesive energy is too high.", "The states at the Fermi level are averaged over about 0.1 eV.", "The formation energy is relative to fcc Sr (ferromagnetic in r²SCAN+rVV10, unlike the real metal; the moments lower that metal by about 8 meV per Sr atom), fcc In and rhombohedral Bi.", "Our list of phases has no other structure of this formula, so none was compared."], "structure": {"cell": {"a": 4.782, "c": 5.148}, "sites": [["Sr", "1a", 0, 0, 0], ["In", "2e", 0, 0.5, 0.5], ["Bi", "1c", 0.5, 0.5, 0]], "relaxed_in": "r²SCAN+rVV10", "before_relaxation": {"source": "a calculated one from the Alexandria database", "space_group": "P4/mmm", "cell": {"a": 4.868, "c": 5.187}, "sites": [["Sr", "1a", 0, 0, 0], ["In", "2e", 0, 0.5, 0.5], ["Bi", "1c", 0.5, 0.5, 0]]}}, "values": {"formation_energy_eV_per_atom": -0.489, "energy_above_hull_meV_per_atom": 63, "cohesive_energy_eV_per_atom": 2.94, "band_gap_eV": 0.0, "states_at_fermi_level_per_eV_per_atom": 0.42, "unenhanced_sommerfeld_coefficient_mJ_per_K2_per_mol_of_atoms": 0.98, "density_g_per_cm3": 7.42, "volume_Å3_per_atom": 29.43, "magnetic_order": "none", "formation_energy_with_spin_orbit_eV_per_atom": -0.49, "band_gap_with_spin_orbit_eV": 0.0, "states_at_fermi_level_with_spin_orbit_per_eV_per_atom": 0.43, "dimensions_of_bonding": 3, "is_polar": false, "nearest_neighbours_Å": {"In–In": 3.38, "Sr–Bi": 3.38}, "neighbours": {"Sr": "4 Bi at 3.38 Å and 8 In at 3.51 Å [cuboctahedron]", "In": "4 In at 3.38 Å, 4 Sr at 3.51 Å and 4 Bi at 3.51 Å [cuboctahedron]", "Bi": "4 Sr at 3.38 Å and 8 In at 3.51 Å [cuboctahedron]"}, "lowest_mixture_of_other_formulas": [{"formula": "SrIn6", "space_group": "P4/nbm", "share_of_atoms": 0.438, "formation_energy_eV_per_atom": -0.295, "structure_is_from": "Alexandria"}, {"formula": "Sr5In2Bi6", "space_group": "Pbam", "share_of_atoms": 0.406, "formation_energy_eV_per_atom": -0.859, "structure_is_from": "the Materials Project"}, {"formula": "SrIn2Bi2", "space_group": "P6_3/mmc", "share_of_atoms": 0.156, "formation_energy_eV_per_atom": -0.474, "structure_is_by_analogy": true}], "energy_above_that_mixture_meV_per_atom": 63}, "notes_on_the_results": {"notes": ["The relaxed crystal is itself among the listed phases, one from Alexandria.", "No moments survive from a start with parallel spins."], "on_the_method": {"known_error": "On compounds with a large volume per atom in our tests, it missed measured formation enthalpies by 0.06 eV per atom and volumes by 1.7% on average. Its competing phases and elements may have used any of our builds. Put on one zero, their energies agreed within 0.13 meV per atom in nine of ten, but about one magnetic run in fifty ended in another state."}}, "run_times": {"relaxation_and_ground_state": ["The learned potential PET-MAD, first guess at the structure, which DFT may not use (4 atoms): 10 s on 4 vCPUs (AMD EPYC).", "r²SCAN+rVV10 single point, 3 runs (4 atoms): from 6 s (288 k-points, light settings) to 9 s (288 k-points, spin-polarised, light settings) on 4 vCPUs (AMD EPYC), summing to 22 s.", "r²SCAN+rVV10 relaxation (4 atoms, 320 k-points, 4 steps): 11 s on 4 vCPUs (AMD EPYC).", "r²SCAN+rVV10 relaxation (4 atoms, 1,764 k-points, 5 steps): 17 s on 16 vCPUs (AMD EPYC).", "r²SCAN+rVV10 single point with band energies (4 atoms, 360 k-points, bands at 193 k-points): 11 s on 4 vCPUs (AMD EPYC).", "r²SCAN+rVV10 single point with density of states (4 atoms, 1,296 k-points): 21 s on 4 vCPUs (AMD EPYC).", "r²SCAN+rVV10+SOC single point with density of states (4 atoms, 1,296 k-points): 18 s on 16 vCPUs (AMD EPYC).", "Together these used 14 vCPU-minutes."]}}